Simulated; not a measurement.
{"formula": "TlZnAlF6", "space_group": "Imma", "property": "effective masses", "method": {"name": "r²SCAN without spin–orbit coupling or phonons, as the bare bands' conductivity masses, averaged over each edge's carriers at 300 K", "program": "The DFT code and BoltzTraP2 26.3.1"}, "notes": ["A carrier's mass is the harmonic mean over directions.", "The distance to the next band is the least at one k-point, among the states within 0.1 eV of the edge.", "Spin–orbit coupling on its heavy atoms can change the masses markedly.", "Coordinates of k are in the reciprocal axes of the conventional cell.", "The remaining notes are on the crystal's structure and ground state.", "Without spin–orbit coupling, the gap in r²SCAN of a halide of Tl or Pb is typically about 10% too narrow.", "With spin–orbit coupling a gap in r²SCAN is usually too narrow, so it needn't be nearer the real one than the gap without."], "caution": "Some of these results are doubtful; see the notes after them.", "structure": {"cell": {"a": 7.049, "b": 7.113, "c": 10.027}, "sites": [["Tl", "4e", 0, 0.25, 0.6374], ["Zn", "4a", 0, 0, 0], ["Al", "4c", 0.25, 0.25, 0.25], ["F", "4e", 0, 0.25, 0.2928], ["F", "4e", 0, 0.25, 0.9104], ["F", "16j", 0.2133, 0.0703, 0.1274]], "relaxed_in": "r²SCAN", "starting_structure": "a calculated one from the Alexandria database"}, "values": {"electron_mass_mₑ": 1.3, "electron_masses_by_direction_mₑ": {"along a": 0.72, "along b": 1.7, "along c": 3.6}, "electron_density_of_states_mass_mₑ": 2.7, "effective_density_of_conduction_states_at_300_K_per_cm3": 1.1e+20, "conduction_bottom_at": "near k = (0.67, 0, 0)", "distance_to_the_next_conduction_band_eV": 0.48, "hole_mass_mₑ": 3.7, "hole_masses_by_direction_mₑ": {"along b": 1.6, "along c": 10, "along a": 11}, "hole_density_of_states_mass_mₑ": 4.4, "effective_density_of_valence_states_at_300_K_per_cm3": 2.4e+20, "valence_top_at": "Γ", "distance_to_the_next_valence_band_eV": 0.31}, "ground_state": {"method": "r²SCAN", "program": "dft", "energy_above_hull_meV_per_atom": 8, "magnetic_order": "none"}, "notes_on_the_results": {"notes": ["HSE06 puts the valence top near k = (0, 0.67, 0), so the holes' masses may differ from these.", "The remaining notes are on the crystal's structure and ground state.", "The crystal lies 8 meV per atom above another structure of this formula, one built by analogy with a form of CsZnAlF₆, in space group Pnma."], "on_the_method": {"known_error": "We have no test on bands as narrow as its holes', whose masses depend strongly on the functional, and whose real carriers often hop as small polarons."}}, "run_times": {"this_property": ["r²SCAN single point with band energies, 3 runs (18 atoms, 48 k-points): from 13 s (bands at 1 k-point) to 21 s (bands at 38 k-points) on 4 vCPUs (Intel Xeon), summing to 54 s.", "r²SCAN single point with band energies, 4 runs (18 atoms, 48 k-points): from 10 s (bands at 266 k-points) to 43 s (bands at 320 k-points) on 16 vCPUs, summing to 1.7 min.", "BoltzTraP2, band interpolation and Boltzmann transport (18 atoms, 4 bands, 515 irreducible k-points): 18 s on 4 vCPUs (AMD EPYC).", "Together these used 32 vCPU-minutes."]}}